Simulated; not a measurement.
{"formula": "ZnBeSe2", "space_group": "Pmn2_1", "property": "phonon spectrum", "method": {"name": "harmonic phonons by finite displacements in r²SCAN", "program": "The DFT code for the forces and phonopy 4.13 for the interpolation, with our own scripts for the force constants and sums", "known_error": "In our tests of r²SCAN on insulators without moments, the highest optical frequency at Γ, without any longitudinal shift, was typically 1.3% from the measured one (91 crystals) and the entropy at 298 K 1.2% (62), with nine in ten within about 6 and 4%, but one soft polar mode was 30% too low."}, "notes": ["The force constants are from frozen waves at 10 distinct wavevectors, on a superlattice that is at least 13 Å across.", "The LO–TO splitting is from Born charges and ε∞ found by perturbation theory with r²SCAN.", "The optical frequencies at Γ are without the shift of the longitudinal modes.", "The sums over the modes are given whether or not the crystal survives to each temperature, and leave out anharmonicity and thermal expansion.", "An instability between the calculated wavevectors could be missed, as could a weak one to a uniform strain.", "The Debye temperature is that of a Debye spectrum with the same mean frequency, and can lie far from the usual one, which rests on the sound waves.", "The dispersion's lines are in the reciprocal axes of the conventional cell, and run from Γ up to the wave that doubles the primitive cell. A point with * is interpolated, which is least sure for the lowest branches, and can make a real mode imaginary. At ζ = 0 the longitudinal modes have their shift for that direction.", "Wavevectors q are in the reciprocal axes of the conventional cell.", "The remaining notes are on the crystal's structure and ground state.", "The gap in r²SCAN is typically 20 to 30% too narrow, by our tests."], "values": {"has_imaginary_modes": false, "highest_frequency_cm-1": 538, "optical_frequencies_at_gamma_cm-1": [69, 86, 90, 116, 126, 134, 166, 174, 207, 215, 216, 218, 220, 230, 232, 392, 429, 448, 484, 494, 535], "highest_longitudinal_frequency_at_gamma_cm-1": 538, "frequencies_at_zone_boundary_cm-1": {"q = (0, 1/2, 0)": [47, 48, 65, 69, 86, 102, 107, 124, 127, 149, 186, 201, 217, 220, 220, 220, 232, 239, 392, 429, 448, 500, 511, 534], "q = (0, 0, 1/2)": [62, 62, 70, 70, 87, 87, 100, 100, 140, 140, 203, 203, 218, 218, 219, 219, 232, 232, 412, 412, 481, 481, 529, 529], "q = (0, 1/2, 1/2)": [62, 62, 76, 76, 96, 96, 100, 100, 157, 157, 178, 178, 218, 218, 225, 225, 233, 233, 411, 411, 481, 481, 520, 520], "q = (1/2, 0, 1/2)": [67, 67, 73, 73, 120, 120, 141, 141, 186, 186, 196, 196, 212, 212, 223, 223, 238, 238, 424, 424, 472, 472, 494, 494], "q = (1/2, 0, 0)": [74, 74, 87, 87, 107, 107, 146, 146, 169, 169, 207, 207, 213, 213, 222, 222, 235, 235, 416, 416, 455, 455, 523, 523], "q = (1/2, 1/2, 1/2)": [78, 78, 94, 94, 117, 117, 141, 141, 170, 170, 196, 196, 219, 219, 228, 228, 234, 234, 422, 422, 458, 458, 498, 498], "q = (1/2, 1/2, 0)": [83, 83, 90, 90, 117, 117, 146, 146, 176, 176, 180, 180, 222, 222, 229, 229, 233, 233, 415, 415, 447, 447, 522, 522]}, "dispersion_cm-1": {"(ζ, 0, 0)": {"ζ = 0": [0, 0, 0, 69, 88, 90, 116, 126, 134, 166, 174, 207, 215, 218, 220, 229, 230, 232, 392, 448, 478, 484, 494, 535], "ζ = 1/8*": [25, 36, 54, 79, 88, 101, 112, 133, 136, 167, 175, 203, 214, 216, 226, 227, 230, 234, 395, 446, 468, 486, 503, 522], "ζ = 1/4*": [47, 66, 84, 88, 92, 107, 122, 131, 153, 175, 184, 197, 213, 216, 225, 226, 232, 236, 399, 439, 455, 480, 509, 516], "ζ = 3/8*": [64, 77, 86, 88, 105, 105, 133, 148, 157, 179, 199, 200, 213, 215, 222, 225, 235, 235, 404, 429, 451, 464, 516, 523], "ζ = 1/2": [74, 74, 87, 87, 107, 107, 146, 146, 169, 169, 207, 207, 213, 213, 222, 222, 235, 235, 416, 416, 455, 455, 523, 523]}, "(0, ζ, 0)": {"ζ = 0": [0, 0, 0, 69, 86, 90, 117, 126, 134, 168, 174, 208, 215, 216, 220, 229, 231, 235, 392, 429, 448, 494, 521, 538], "ζ = 1/8*": [13, 17, 29, 68, 86, 91, 114, 126, 137, 159, 181, 205, 216, 218, 220, 227, 232, 236, 392, 429, 448, 495, 520, 538], "ζ = 1/4*": [25, 35, 57, 63, 86, 90, 112, 127, 141, 147, 186, 200, 216, 220, 221, 223, 232, 237, 392, 429, 448, 496, 517, 536], "ζ = 3/8*": [37, 51, 56, 77, 86, 86, 113, 127, 130, 147, 187, 200, 217, 220, 221, 222, 232, 238, 392, 429, 448, 499, 513, 534], "ζ = 1/2": [47, 48, 65, 69, 86, 102, 107, 124, 127, 149, 186, 201, 217, 220, 220, 220, 232, 239, 392, 429, 448, 500, 511, 534]}, "(0, 0, ζ)": {"ζ = 0": [0, 0, 0, 69, 86, 90, 116, 126, 137, 166, 175, 207, 215, 216, 218, 220, 232, 245, 392, 429, 460, 484, 524, 535], "ζ = 1/8*": [21, 24, 37, 69, 86, 88, 108, 125, 129, 171, 182, 203, 215, 217, 217, 219, 234, 244, 394, 428, 462, 485, 525, 534], "ζ = 1/4*": [41, 46, 67, 68, 85, 85, 94, 117, 121, 177, 194, 195, 215, 216, 217, 219, 235, 240, 398, 424, 468, 485, 526, 533], "ζ = 3/8*": [56, 63, 65, 72, 83, 89, 95, 113, 116, 163, 199, 202, 217, 217, 218, 218, 234, 235, 404, 419, 475, 484, 527, 531], "ζ = 1/2": [62, 62, 70, 70, 87, 87, 100, 100, 140, 140, 203, 203, 218, 218, 219, 219, 232, 232, 412, 412, 481, 481, 529, 529]}}, "density_of_states": {"bin_width_cm-1": 40, "percent_of_modes": [1, 11, 16, 10, 12, 25, 0, 0, 0, 1, 8, 7, 9, 2]}, "mean_frequency_cm-1": 233, "mean_frequency_by_element_cm-1": {"Zn": 154, "Be": 447, "Se": 167}, "debye_temperature_of_the_mean_frequency_K": 448, "widest_gap_cm-1": 147, "branch_groups": [{"branches": 18, "range_cm-1": [0, 245], "kinetic_energy_percent": {"Se": 65, "Zn": 33}}, {"branches": 6, "range_cm-1": [392, 538], "kinetic_energy_percent": {"Be": 94}}], "zero_point_energy_meV_per_atom": 43.4, "vibrational_free_energy_meV_per_atom": {"50 K": 43, "100 K": 40, "200 K": 24, "298 K": -1, "600 K": -119, "1000 K": -333}, "vibrational_entropy_J_per_K_mol_atoms": {"50 K": 2.8, "100 K": 9.2, "200 K": 20.4, "298 K": 28.7, "600 K": 44.9, "1000 K": 57.4}, "isochoric_heat_capacity_J_per_K_mol_atoms": {"50 K": 5.8, "100 K": 12.7, "200 K": 19.3, "298 K": 21.9, "600 K": 24.1, "1000 K": 24.6}, "isochoric_specific_heat_at_298_K_J_per_g_K": 0.377, "mean_on_site_force_constant_N_per_m": {"Zn": 111, "Be": 110, "Se": 155}, "rms_displacement_along_one_axis_at_298_K_Å": {"Zn": 0.102, "Be": 0.098, "Se": 0.084}, "rms_displacement_along_one_axis_at_0_K_Å": {"Zn": 0.047, "Be": 0.069, "Se": 0.04}, "rms_displacement_by_axis_at_298_K_Å": {"Zn": {"a": 0.104, "b": 0.1, "c": 0.103}, "Be": {"a": 0.1, "b": 0.097, "c": 0.098}, "Se": {"a": 0.085, "b": 0.083, "c": 0.085}}}, "structure": {"cell": {"a": 3.816, "b": 7.675, "c": 5.412}, "sites": [["Zn", "2a", 0, 0.1361, 0], ["Be", "2a", 0, 0.6157, 0.0029], ["Se", "2a", 0, 0.3917, 0.2704], ["Se", "2a", 0, 0.8602, 0.2243]], "relaxed_in": "r²SCAN", "starting_structure": "a calculated one from the Alexandria database"}, "ground_state": {"method": "r²SCAN", "program": "dft", "energy_above_hull_meV_per_atom": 20, "magnetic_order": "none"}, "notes_on_the_results": {"notes": ["The zone's boundary is listed only where a wave doubles the cell. The softest mode there has 52% of its kinetic energy on Se and 47% on Zn, and moves the atoms mostly along a."]}, "run_times": {"this_property": ["r²SCAN single point, 17 runs (8 atoms, 128 k-points): 15 to 23 s each on 4 vCPUs (AMD EPYC), summing to 5.2 min.", "r²SCAN single point, 72 runs: from 8 s to 51 s (both of those: 16 atoms, 64 k-points) on 16 vCPUs, summing to 21 min.", "r²SCAN DFPT permittivity and Born charges with their ground state (8 atoms, 96 k-points, further k-points of its own for the field's response): 17 s on 16 vCPUs (AMD EPYC).", "phonopy, phonon spectrum and thermal properties from given force constants (8 atoms): 2 s on 4 vCPUs (AMD EPYC).", "phonopy, phonon density of states from given force constants (8 atoms): 2 s on 4 vCPUs (AMD EPYC).", "phonopy, phonon dispersion from given force constants (8 atoms): 2 s on 4 vCPUs (AMD EPYC).", "Together these used 6.0 vCPU-hours."]}}